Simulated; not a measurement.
{"film": "amorphous La₂O₃", "guest": "Sn", "method": "Plane-wave PAW DFT in our DFT code, at Γ, in fixed periodic cells with one added atom of the guest. Many starts were proposed by a learned potential, and r²SCAN found every structure here, with a cutoff of 330 eV, coarse grids and a held total spin. Energies are single points at those structures, with a free spin and the program's search for lower electronic states, in r²SCAN, r²SCAN+rVV10 and PBEsol at 570 eV, and in HSE06 and DD-PBE0 at 510 eV. (The cutoffs are smooth, and the program's warnings quote their upper ends, 10% higher.) Another method may prefer another site, spin or path than r²SCAN's. DD-PBE0 is PBE0 with 1/ε∞ of exact exchange, here 0.24. A full shell with a wide gap was tested for a magnetic state only in r²SCAN. There is no spin–orbit coupling, and no thermal or zero-point term. A cell's highest filled and lowest empty Kohn–Sham levels are given where they lie at the guest, shifted for its images, which can put them outside the gap.", "cells": "The film is modelled by 6 periodic cells, with no surface, which were chosen from 9 for a low energy and a wide gap. First the learned potential PET-MAD-S 1.6 quenched them from the melt at a median rate of about 400 K/ps, with springs to keep hot anions from pairing. r²SCAN, in an earlier build of our DFT code, then aged each by keeping whichever of over 100 local disturbances lowered it, and r²SCAN+rVV10 relaxed it to zero stress. This record uses 1 of them. Cell 2 is left out, as its film partly crystallised during the searches. Cell 3 is left out, as its film partly crystallised during the searches.", "check_against_measurements": "We found no measured energy of solution or charge level to check these against. Ten ions' bonds in silica, two silicate glasses and As₂Se₃ were a mean of 3.7% from those in X-ray absorption, and mostly too long, which missed our mark of 3%. The measured ions have compensating charges nearby, which these lack, and six are in a glass of another composition.", "known_errors": "Cells scatter by a median 0.14 eV, and in 10 trials another seed's first search moved the stablest energy by a mean of 0.15 eV (each about 6% of a typical one), and at worst by 0.65 eV. In cells four times as large, 9 energies at charge +1 moved by a mean of 0.02 eV (about 1%), 16 at +2 by 0.10 eV (2%), and 10 at higher charges by 0.25 eV (5%), and at worst by 0.53 eV. About a tenth of charged sites have a potential that is centred away from the guest, and can be further off. VASP's r²SCAN, at the same structures, differed from 21 energies of solution by a mean of 0.04 eV (1.5%). A search twice as hard found a site over 0.1 eV lower for 16 of 81 charges, and ended that much higher for 3. Real films have rarer and deeper sites, and other defects, than a few small cells do, and their density may differ.", "film_alone": {"atoms_in_a_cell": {"La": 42, "O": 63}, "density_g_per_cm3": 6.28, "r²SCAN_permittivity_at_Γ_as_a_median_of_three_cells": {"static": 26.45, "optical": 4.24}, "gap_at_Γ_eV": {"r²SCAN": 3.87, "r²SCAN+rVV10": 3.78, "PBEsol": 3.37, "HSE06": 4.91, "DD-PBE0": 5.56}}, "definitions": "An energy of solution is that of moving one atom from its own crystal (white (β) Sn, relaxed in each semilocal method on a dense mesh), or from the vacuum, to the lowest site found in a cell. Any electrons go to or from the middle of that method's gap. A real contact sets another Fermi level, and each eV higher adds the charge × 1 eV, so a negative energy needn't mean that the metal dissolves. A charge is the whole cell's, and needn't be the guest's oxidation state. Its images are corrected by Kumagai and Oba's scheme. Charges from 0 to +4 were tried. A learned potential relaxed over 100 starts in a cell, in its voids and its bonds, and at each charge r²SCAN relaxed the lowest few and some others. In cell 2 r²SCAN also started from low sites found there for Y, Pd, Ga and Tl. In cell 3 r²SCAN also started from low sites found there for In and Pb. The guest replaces no atom, so a slow reaction with the film could end lower. A charge has values only if r²SCAN leaves no loose electron, hole or spin in the film in at least half of the cells, though the film's own bonds may take up or give a pair of electrons. A level under 0 or over the gap lies in a band. Two of the film's atoms count as bonded up to 0.33 Å over their covalent radii's sum, unless both are Si, Ge, B or P and they share two or more N, O or C neighbours. A bond is listed as broken or made only if their distance also changes by over 0.5 Å, and a metal's contacts with metals, Si or Ge aren't listed.", "stablest_charge_at_mid-gap": {"r²SCAN": "+2", "r²SCAN+rVV10": "+2", "PBEsol": "+2", "HSE06": "+2", "DD-PBE0": "+2"}, "its_mean_energy_of_solution_eV": {"from_its_crystal": {"r²SCAN": -0.29, "r²SCAN+rVV10": -0.59, "PBEsol": -0.43}, "from_the_free_atom": {"r²SCAN": -3.42, "r²SCAN+rVV10": -3.98, "PBEsol": -4.0, "HSE06": -3.65, "DD-PBE0": -3.66}}, "references'_moments_μB": {"the_free_atom": 2.0}, "mean_charge_levels_over_the_valence_edge_eV": {"r²SCAN": {"+4/+2": 1.41, "+2/0": 2.69}, "r²SCAN+rVV10": {"+4/+2": 1.39, "+2/0": 2.67}, "PBEsol": {"+4/+2": 1.03, "+2/0": 2.44}, "HSE06": {"+4/+2": 2.08, "+2/0": 3.46}, "DD-PBE0": {"+4/+2": 2.4, "+2/0": 3.79}}, "methods_agree_on": {"the_stablest_charge": true, "the_sign_from_its_crystal": true, "the_sign_from_the_free_atom": true}, "by_charge": {"0": {"mean_from_its_crystal_eV": {"r²SCAN+rVV10": 0.96, "PBEsol": 1.07}, "mean_from_the_free_atom_eV": {"r²SCAN+rVV10": -2.43, "PBEsol": -2.49, "HSE06": -1.63, "DD-PBE0": -1.65}, "r²SCAN_lowest_sites": {"cell 1": {"film's_bonds_changed": {"broken": {"La–O": 2}, "made": {"La–O": 1}}, "neighbours_Å": "O 2.05, O 2.12, La 3.09, La 3.45, La 3.70", "guest's_Bader_charge_e": 0.19, "cell's_moment_μB": 0, "highest_filled_level": {"over_the_film's_valence_edge_eV": 1.94, "share_on_the_guest": 0.43}, "atoms_within_3.6_Å_of_the_guest_xyz": "O 1.13 -1.59 0.60; O -1.95 -0.70 0.44; La -1.54 2.57 -0.74; La 2.07 -0.10 2.45; O 3.35 0.49 0.08; La -2.21 0.38 2.55; La -0.27 0.12 -3.44; La 2.93 -1.33 -1.29; O 0.65 3.44 -0.02"}}}, "+2": {"mean_from_its_crystal_eV": {"r²SCAN": -0.29, "r²SCAN+rVV10": -0.59, "PBEsol": -0.43}, "mean_from_the_free_atom_eV": {"r²SCAN": -3.42, "r²SCAN+rVV10": -3.98, "PBEsol": -4.0, "HSE06": -3.65, "DD-PBE0": -3.66}, "r²SCAN_lowest_sites": {"cell 1": {"charge_correction_in_that_eV": 0.22, "film's_bonds_changed": {"broken": {"La–O": 19}, "made": {"La–O": 18}}, "neighbours_Å": "O 2.02, O 2.08, O 2.10, La 3.74", "guest's_Bader_charge_e": 1.22, "cell's_moment_μB": 0, "highest_filled_level": {"over_the_film's_valence_edge_eV": -0.02, "share_on_the_guest": 0.3}, "atoms_within_3.6_Å_of_the_guest_xyz": "O -0.26 -1.99 -0.23; O -1.98 0.44 -0.47; O -0.34 0.22 2.06; La -2.89 0.97 1.67; La -1.77 2.76 -1.38; La 2.00 0.37 2.91"}}}, "+3": {"mean_from_its_crystal_eV": {"r²SCAN": 1.45, "r²SCAN+rVV10": 1.13, "PBEsol": 1.24}, "mean_from_the_free_atom_eV": {"r²SCAN": -1.68, "r²SCAN+rVV10": -2.26, "PBEsol": -2.33, "HSE06": -2.02, "DD-PBE0": -2.03}, "r²SCAN_lowest_sites": {"cell 1": {"charge_correction_in_that_eV": 0.49, "film's_bonds_changed": {"broken": {"La–O": 19}, "made": {"La–O": 19}}, "neighbours_Å": "O 1.96, O 2.00, O 2.01, La 3.81", "guest's_Bader_charge_e": 1.62, "cell's_moment_μB": 1.0, "guest's_Hirshfeld_moment_μB": 0.36, "lowest_empty_level": {"over_the_film's_valence_edge_eV": 0.48, "share_on_the_guest": 0.38}, "atoms_within_3.6_Å_of_the_guest_xyz": "O -0.08 -1.94 -0.29; O -0.14 0.32 1.97; O -1.89 0.46 -0.49; La -2.85 1.06 1.66; O 0.25 3.55 -0.17; O 0.36 2.32 -2.69; La -1.73 2.80 -1.41"}}}, "+4": {"mean_from_its_crystal_eV": {"r²SCAN": 0.77, "r²SCAN+rVV10": 0.41, "PBEsol": 0.87}, "mean_from_the_free_atom_eV": {"r²SCAN": -2.36, "r²SCAN+rVV10": -2.97, "PBEsol": -2.69, "HSE06": -2.9, "DD-PBE0": -2.91}, "r²SCAN_lowest_sites": {"cell 1": {"charge_correction_in_that_eV": 0.6, "film's_bonds_changed": {"broken": {"La–O": 16}, "made": {"La–O": 10}}, "neighbours_Å": "O 2.05, O 2.07, O 2.11, O 2.13, O 2.15, O 2.16", "guest's_Bader_charge_e": 2.48, "cell's_moment_μB": 0, "atoms_within_3.6_Å_of_the_guest_xyz": "O -1.43 -0.94 1.13; O 1.43 0.80 -1.26; O -1.40 1.06 -1.17; O -0.05 1.64 1.36; O 1.51 -1.02 1.14; O -0.06 -1.69 -1.34; La 3.31 0.56 0.21; La -1.85 3.02 0.14; La -2.32 -2.68 -0.26; La -0.06 -2.30 2.73; La -2.12 0.55 2.85"}}}}, "doubts": ["Some of these results are doubtful; see the notes after them."], "notes_on_the_results": {"doubts": ["At charge +3 in cell 1, the program questions the state or energy in r²SCAN, r²SCAN+rVV10 and PBEsol (unconfirmed_state)."]}, "run_times": ["the guest's starting places, by geometry alone: 11 s on 4 vCPUs (Intel Xeon).", "relaxations with a learned potential, and not DFT, 10 runs (106 atoms): 6 to 20 s each on one shared H100.", "relaxations at each charge, in r²SCAN at the searches' cutoff, in our DFT code (106 atoms): 8,237 s on 8 vCPUs (AMD EPYC 9755).", "relaxations at each charge, in r²SCAN at the searches' cutoff, in our DFT code (106 atoms): 1,659 s on 4 vCPUs (AMD EPYC 9755).", "single points in r²SCAN, then r²SCAN+rVV10, then PBEsol, with the search for lower states, in our DFT code, 6 runs (105 to 106 atoms): 85 to 1,017 s each on 8 vCPUs (AMD EPYC, AMD EPYC 9755).", "single points in HSE06, then DD-PBE0, with the search for lower states, in our DFT code (105 atoms): 14 s on one H200.", "relaxations of the film with the guest taken out, in r²SCAN at the searches' cutoff, in our DFT code (105 atoms): 1,114 s on 4 vCPUs (AMD EPYC 9755).", "single points in r²SCAN, with the search for lower states, in our DFT code (105 atoms): 495 s on 8 vCPUs (Intel Xeon 6975P-C).", "single points in HSE06, then DD-PBE0, with the search for lower states, in our DFT code, 4 runs (106 atoms): 17 to 49 s each on one H100.", "single points in HSE06, then DD-PBE0, with the search for lower states, in our DFT code (106 atoms): 2,413 s on 16 vCPUs (Intel Xeon Platinum 8488C).", "the free atom in r²SCAN, in our DFT code (1 atoms): 185 s on 8 vCPUs (AMD EPYC).", "the free atom in r²SCAN+rVV10, in our DFT code (1 atoms): 380 s on 8 vCPUs (AMD EPYC).", "the free atom in PBEsol, in our DFT code (1 atoms): 100 s on 8 vCPUs (AMD EPYC).", "the free atom in HSE06, in our DFT code (1 atoms): 107 s on 8 vCPUs (AMD EPYC).", "the free atom in DD-PBE0, in our DFT code (1 atoms): 136 s on 8 vCPUs (AMD EPYC).", "the guest's own crystal, relaxed in r²SCAN, in our DFT code (4 atoms): 27 s on 8 vCPUs (AMD EPYC).", "the guest's own crystal, relaxed in r²SCAN+rVV10, in our DFT code (4 atoms): 42 s on 8 vCPUs (AMD EPYC).", "the guest's own crystal, relaxed in PBEsol, in our DFT code (4 atoms): 17 s on 8 vCPUs (AMD EPYC)."]}